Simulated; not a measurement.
{"formula": "Ba2OsH6", "space_group": "Fm-3m", "property": "Seebeck coefficient against doping and temperature", "of": {"carriers": "holes"}, "method": {"name": "Boltzmann equation at a constant relaxation time, on HSE06's bands with spin–orbit coupling, as our own script fitted them to its levels and r²SCAN's", "program": "The DFT code and BoltzTraP2 26.3.1", "known_error": "In our only tests with gaps over 1 eV in r²SCAN, on three oxides and TiCoSb, whose gaps reach 2.2 eV, it fell short of all 14 measured coefficients, typically by a third."}, "notes": ["BoltzTraP2 interpolated the bands from 131 k-points that symmetry leaves distinct, and misses further points near the edges by about 1 meV.", "Each mass is that of one parabolic band with as many holes and the same conductivity or Seebeck coefficient.", "While one sign of carrier conducts, the coefficient depends on how the relaxation time changes with energy, and not on its length. The second set of values has scattering in proportion to the density of states, which in doped crystals missed measurements by more, nearly always falling short, and sometimes had the wrong sign.", "The highest power factor is sought among the dopings of 10¹⁷ to 10²¹ per cm³ that give the coefficient the carriers' own sign, and leave the Fermi level within 0.5 eV of the gap.", "Doping only moves the Fermi level in the static crystal's bands, which is crude at 10²¹ per cm³. Phonon drag and polarons are left out, and whether the crystal can be so doped or so heated isn't calculated.", "The remaining notes are on the crystal's structure and ground state.", "The gap in r²SCAN is typically 20 to 30% too narrow, by our tests.", "With spin–orbit coupling a gap in r²SCAN is usually too narrow, so it needn't be nearer the real one than the gap without."], "structure": {"cell": {"a": 8.056}, "sites": [["Ba", "8c", 0.25, 0.25, 0.25], ["Os", "4a", 0, 0, 0], ["H", "24e", 0.215, 0, 0]], "relaxed_in": "r²SCAN", "starting_structure": "a calculated one from the Materials Project"}, "values": {"net_doping_per_cm3": [1e+18, 1e+19, 1e+20, 1e+21], "seebeck_coefficient_microvolt_per_K": {"300 K": [661, 463, 268, 99], "600 K": [740, 541, 344, 152], "900 K": [775, 577, 379, 181]}, "seebeck_coefficient_with_scattering_by_density_of_states_microvolt_per_K": {"300 K": [605, 407, 215, 52], "600 K": [686, 488, 291, 100], "900 K": [730, 532, 333, 136]}, "conductivity_over_relaxation_time_1e18_per_ohm_m_s": {"300 K": [0.0069, 0.068, 0.68, 5.9], "600 K": [0.0051, 0.051, 0.5, 4.3], "900 K": [0.0035, 0.035, 0.35, 3.1]}, "fermi_level_below_the_valence_band_top_eV": {"300 K": [-0.14, -0.08, -0.01, 0.08], "600 K": [-0.33, -0.21, -0.09, 0.05], "900 K": [-0.56, -0.38, -0.2, -0.01]}, "conductivity_mass_in_electron_masses": {"300 K": [4.1, 4.1, 4.2, 4.8], "600 K": [5.5, 5.5, 5.6, 6.5], "900 K": [8.0, 8.0, 8.1, 9.2]}, "seebeck_mass_in_electron_masses": {"300 K": [3.7, 3.7, 3.7, 3.6], "600 K": [3.4, 3.4, 3.3, 3.1], "900 K": [3.0, 3.0, 2.9, 2.7]}, "highest_power_factor_over_relaxation_time_1e10_W_per_m_K2_s": {"300 K": 6.7, "600 K": 10, "900 K": 10}, "doping_at_that_power_factor_per_cm3": {"300 K": 4e+20, "600 K": 7e+20, "900 K": 9e+20}, "seebeck_coefficient_at_that_power_factor_microvolt_per_K": {"300 K": 152, "600 K": 183, "900 K": 194}, "gap_of_these_bands_eV": 2.82}, "ground_state": {"method": "r²SCAN", "program": "dft", "energy_above_hull_meV_per_atom": 0, "magnetic_order": "none"}, "notes_on_the_results": {"notes": ["The bands are r²SCAN's, corrected by a fit to HSE06's own levels at 56 k-points. Near the edges the fit misses a point that is left out of it by about 1 meV, on average.", "The bands have a gap of 2.82 eV, against a gap of 2.01 eV in r²SCAN with spin–orbit coupling.", "Within 0.3 eV of their top, the valence bands have maxima at Γ (one valley)."]}, "run_times": {"this_property": ["r²SCAN+SOC single point with band energies, 3 runs (9 atoms, 4×4×4 k-mesh): from 8 s (bands at 8 k-points) to 10 s (bands at 20 k-points) on 4 vCPUs, summing to 27 s.", "r²SCAN+SOC single point with band energies, 2 runs (9 atoms, 4×4×4 k-mesh): 6 s (bands at 69 k-points) and 9 s (bands at 74 k-points) on 16 vCPUs (AMD EPYC).", "Gaussian-process model of a hybrid's correction to the bands, 3 runs: 1 to 2 s each on 4 vCPUs (AMD EPYC), summing to 5 s.", "HSE06+SOC single point with band energies, 2 runs (9 atoms, 4×4×4 k-mesh, light settings): 34 s (bands at 20 k-points) and 38 s (bands at 28 k-points) on 16 vCPUs (AMD EPYC).", "BoltzTraP2, band interpolation and Boltzmann transport (9 atoms, 6 bands, 131 irreducible k-points): 7 s on 4 vCPUs (AMD EPYC).", "BoltzTraP2, band interpolation and search for valleys (9 atoms, 6 bands, 131 irreducible k-points): 4 s on 4 vCPUs (AMD EPYC).", "Together these used 26 vCPU-minutes."]}}